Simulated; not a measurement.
{"formula": "Co4Cu", "space_group": "I4/m", "property": "plasma frequency and Fermi velocity", "method": {"name": "r²SCAN", "program": "The DFT code and BoltzTraP2 26.3.1", "known_error": "In our tests on 28 metals, its plasma frequencies missed the measured ones by 13% in the median and were mostly too high, most of all in the magnets Fe and FeSn, at 1.7 and 2.6 times the measured."}, "notes": ["BoltzTraP2 interpolated the bands from 4122 irreducible k-points. The sums over the Fermi surface are at 300 K, without spin–orbit coupling. The plasma frequency is Drude's, unscreened. All electrons are taken to have one mean free path λ, which isn't calculated. Correlations that make electrons heavier are left out.", "These are the figures of the magnetic order that is given, and can change much with that order.", "The remaining notes are on the crystal's structure and ground state.", "r²SCAN puts the magnetic metals Cr, Fe and Co too low in energy beside many of their compounds, so one that has been made can seem unstable, most of all where that element is among its competing phases.", "r²SCAN can give a metal moments that are too large, or that the real one lacks, and can choose the wrong order."], "structure": {"cell": {"a": 5.535, "c": 3.562}, "sites": [["Co", "8h", 0.1999, 0.4057, 0], ["Cu", "2a", 0, 0, 0]], "relaxed_in": "r²SCAN", "starting_structure": "a calculated one from the Alexandria database"}, "values": {"plasma_frequency_eV": 7.02, "rms_fermi_velocity_1e5_m_per_s": 5.07, "resistivity_times_mean_free_path_1e-16_ohm_m2": 7.16, "lowest_plasma_frequency_eV": 6.9, "highest_plasma_frequency_eV": 7.25, "resistivity_times_mean_free_path_along_best_axis_1e-16_ohm_m2": 5.69, "resistivity_times_mean_free_path_along_worst_axis_1e-16_ohm_m2": 8.21, "spin_polarisation_of_current_percent": 65}, "ground_state": {"method": "r²SCAN", "program": "dft", "energy_above_hull_meV_per_atom": 90, "magnetic_order": "ferromagnetic"}, "notes_on_the_results": {"notes": ["The plasma frequency is 6.90 eV in the ab plane and 7.25 along c, with a root mean square of 7.02.", "The resistivity times λ is 8.21 × 10⁻¹⁶ Ω m² in the ab plane and 5.69 along c, with a harmonic mean of 7.16.", "The mean plasma frequency is 6.37 eV for the majority spin and 2.95 eV for the minority spin, which add in squares. In these sums the two spins have 0.13 and 0.67 states per eV and atom, with root-mean-square velocities of 11.4 and 2.33 × 10⁵ m/s. With one relaxation time, the current's spin polarisation is 65%, in favour of the majority spin."]}, "run_times": {"this_property": ["r²SCAN single point with band energies, 15 runs (5 atoms, 2,048 k-points, spin-polarised): from 9 s (bands at 537 k-points) to 38 s (bands at 320 k-points) on 16 vCPUs, summing to 6.0 min.", "BoltzTraP2, band interpolation and Boltzmann transport, 3 runs (5 atoms, 10 bands): from 29 s (181 irreducible k-points) to 36 s (1,352 irreducible k-points) on 4 vCPUs (AMD EPYC), summing to 94 s.", "BoltzTraP2, band interpolation and Boltzmann transport (5 atoms, 10 bands, 4,122 irreducible k-points): 67 s on 32 vCPUs (AMD EPYC).", "Together these used 2.3 vCPU-hours."]}}